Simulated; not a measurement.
{"formula": "Cd2TeSe", "space_group": "P-4m2", "property": "point defect", "of": {"defect": "Te on Se's site"}, "method": {"name": "HSE06 supercell at one k-point, with the atoms held where r²SCAN+rVV10 left them after a search in PBEsol, and corrected for its size", "program": "VASP 6.6.1, with our DFT code for the band gap and the permittivities, and pydefect 0.10.1 for the correction", "known_error": "This sort of defect wasn't checked systematically, but donors' levels deeper than 0.1 eV were 0.3 eV from measured ones on average, and anion vacancies' 0.5 eV."}, "notes": ["Charges from +2 to −2 were calculated, in a supercell of 48 atoms whose images lie 11.8 Å apart. There, at one mean-value k-point, away from Γ, VASP relaxed 16 defect structures with PBEsol, and then, with r²SCAN+rVV10, the best at each charge that the defect held. A relaxation stops, often at its first step in the second functional, once it is predicted to gain under 4 meV more in the first or 8 meV in the second, and that gain is counted. One that runs out of steps may have up to 50 meV left. The size correction (after Kumagai and Oba) uses a static permittivity of 10.3 to 10.4 by axis.", "An electron that might trap itself beside it wasn't sought. Only the nearest neighbours are listed, so longer bonds may be left out.", "The remaining notes are on the crystal's structure and ground state.", "Without spin–orbit coupling, a narrow gap in r²SCAN+rVV10 of a compound of Sb, Te, Hg or Tl can be too wide as well as too narrow.", "With spin–orbit coupling a gap in r²SCAN+rVV10 is usually too narrow, so it needn't be nearer the real one than the gap without."], "values": {"host_band_gap_eV": 1.35, "stable_charges": [0], "transition_levels": []}, "structure": {"cell": {"a": 4.47, "c": 6.284}, "sites": [["Cd", "2g", 0, 0.5, 0.2679], ["Te", "1a", 0, 0, 0], ["Se", "1c", 0.5, 0.5, 0.5]], "relaxed_in": "r²SCAN+rVV10", "starting_structure": "a calculated one from the Materials Project"}, "ground_state": {"method": "r²SCAN+rVV10", "program": "our DFT code", "energy_above_hull_meV_per_atom": 15, "magnetic_order": "none"}, "notes_on_the_results": {"notes": ["VASP then ran HSE06 on one of the defect's structures and on the perfect cell, with the atoms held. Those are the states that were stable in r²SCAN or might become so, and the hybrid hasn't tested any other charge. The valence-band top is the perfect cell's highest level, moved by r²SCAN's step from its k-point to the true top, and the gap of 1.4 eV is HSE06's by our DFT code. These values leave out spin–orbit coupling, which narrows the ground state's gap by 0.22 eV.", "The defect is neutral at every Fermi level, with no level found in the gap. No positive state was found to be stable in the gap. No negative state was found to be stable in the gap.", "Counting from the valence-band top, the study from r²SCAN+rVV10's energies, in the same gap, has no level in the gap.", "At a charge of 0, it has 4 Cd at 2.80 Å, where Se had 4 Cd at 2.67 Å."]}, "run_times": {"this_property": ["Our DFT code, r²SCAN single point, 2 runs (4 atoms): 7 s (72 k-points) and 9 s (294 k-points) on 4 vCPUs (AMD EPYC).", "Our DFT code, r²SCAN single point with band energies, 3 runs (4 atoms, 245 k-points): from 7 s (bands at 3 k-points) to 16 s (bands at 100 k-points) on 4 vCPUs (AMD EPYC), summing to 33 s.", "Our DFT code, HSE06 single point (4 atoms, 108 k-points): 19 s on 16 vCPUs (AMD EPYC).", "Our DFT code, r²SCAN DFPT Γ-point phonons, permittivity and Born charges with their ground state (4 atoms, 245 k-points, 1,296-point k-mesh for the density and further k-points of its own for the field's response): 25 s on 16 vCPUs (AMD EPYC).", "pydefect, finite-size charge corrections, 13 runs: 2 s each on 4 vCPUs (AMD EPYC), summing to 26 s.", "Its runs, timed or not, include those on the perfect crystal, and the semilocal search for the defect's structures."]}}